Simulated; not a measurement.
{"material": "amorphous Si₅₅B₃₈K₇ oxide", "family": "silicate glasses and oxynitrides", "design": {"base": "Si", "second": "B", "second_percent": 38, "third": "K", "third_percent": 7, "fourth": null, "fourth_percent": 0, "nitrogen": 0}, "nominal_atomic_percent": {"B": 14.05, "K": 2.59, "O": 63.03, "Si": 20.33}, "method": "One cell of this glass, which learned potentials quenched from the melt and DFT then relaxed. One cell's values scatter about the glass's. Springs kept the hot anions from pairing. So fast a quench leaves more disorder than a real glass has, and the composition may really crystallise or unmix. VASP then calculated the cells in r²SCAN+rVV10 at one k-point, without spin. A cell counts as relaxed if no force is over 0.15 eV/Å. A learned potential proposes how the ions follow a strain or a field, and directions in which it slides are pinned. That can leave one cell's modulus a fifth too high. The moduli are Voigt's averages, an upper bound. Neighbours are counted within 1.32 times the cation's usual distance to its three nearest anions, and their means are over the cations. The mean bond length averages each kind of bond's median. The formation energy is from the elements' crystals and molecules, whose runs had their own cutoff and k-meshes, with no correction. The electrons' responses are plain r²SCAN's. The spectrum is of independent electrons on a finer mesh, with the empty bands raised by HSE06's shift. Tauc's line is fitted where α is 30,000 to 200,000 per cm, and no gap is given where it ends well below the cells' lowest transitions. The index is at 633 nm, from ε∞ in a finite field, with that spectrum's dispersion.", "check_against_measurements": {"summary": "Against measurements on dense films and bulk glasses of oxides and oxynitrides, this method's mean error, and its root-mean-square error in a change, were: density 1% low and 5% (45 cases); Young's modulus 18% low and 21% (29 cases); index 1% high and 3% (34 cases); dielectric constant κ 3% low and 37% (76 cases); Tauc gap 13% low and 23% (31 cases, and 1 with no value). Over amorphous materials of all sorts, they were 1% high and 2% for 50 bond lengths, and 1% high and 13% for 53 coordination numbers. No formation energy or thermal conductivity was compared.", "properties": {"density": {"bar": "met", "least_change_taken_as_resolved": "12%"}, "Young's modulus": {"bar": "missed, with an error in a change of 21% (23% among films), against a bar of 11% and 64% for predicting no change", "least_change_taken_as_resolved": "26%"}, "refractive index": {"bar": "missed, with an error in a change of 4.1% among films, against a bar of 3.5% and 19% for predicting no change", "least_change_taken_as_resolved": "7%"}, "dielectric constant κ": {"bar": "missed, with an error in a change of 37% (45% among films), against a bar of 15% and 90% for predicting no change", "least_change_taken_as_resolved": "57%"}, "Tauc gap": {"bar": "missed, with an error in a change of 23%, against a bar of 9% and 39% for predicting no change", "least_change_taken_as_resolved": "26%"}, "mean bond length": {"bar": "missed, with an error in a change of 2.7% among films, against a bar of 2% and 22% for predicting no change", "least_change_taken_as_resolved": "4%"}, "mean coordination number": {"bar": "missed, with an error in a change of 13% (15% among films), against a bar of 10% and 69% for predicting no change", "least_change_taken_as_resolved": "17%"}}}, "atoms_in_the_cell": {"B": 14, "K": 2, "O": 62, "Si": 20}, "density_g_per_cm3": 2.048, "youngs_modulus_gpa": 32.746, "mean_coordination": 3.944, "mean_bond_length_angstrom": 1.741, "formation_energy_ev_per_atom": -2.81, "static_dielectric_constant": 4.066, "refractive_index": 1.447, "tauc_gap_ev": 8.066, "bulk_modulus_gpa": 17.411, "shear_modulus_gpa": 13.799, "electronic_dielectric_constant": 2.073, "hse06_gap_between_levels_at_gamma_ev": 6.449, "failures": [], "structure_from_the_learned_potential": {"cubic_cell_side_angstrom": 11.306, "positions_angstrom": {"B": [[5.103, 1.114, 9.848], [0.124, 1.28, 1.085], [5.114, 3.108, 6.24], [0.009, 9.812, 6.432], [1.585, 3.132, 0.097], [4.242, 10.235, 4.434], [3.889, 7.983, 5.473], [10.709, 7.467, 6.624], [6.392, 7.908, 9.799], [8.849, 11.136, 8.416], [7.897, 10.012, 6.339], [8.798, 4.384, 8.548], [5.576, 0.611, 2.948], [9.44, 2.178, 2.466]], "K": [[6.39, 8.9, 1.907], [3.015, 0.014, 1.101]], "O": [[5.97, 0.201, 1.546], [10.291, 6.754, 10.07], [7.66, 4.884, 0.553], [9.141, 1.061, 3.232], [10.623, 2.287, 6.991], [6.236, 4.156, 2.576], [6.38, 0.921, 10.275], [8.254, 10.161, 7.646], [0.977, 0.964, 2.265], [2.65, 1.512, 4.238], [0.042, 7.206, 1.155], [6.895, 9.081, 6.118], [1.176, 3.444, 3.353], [10.358, 2.167, 1.496], [5.93, 9.121, 10.3], [10.65, 8.776, 7.033], [0.121, 1.412, 4.732], [4.934, 1.895, 2.895], [1.05, 5.813, 8.572], [6.682, 6.949, 10.715], [10.126, 4.409, 8.881], [0.938, 1.968, 0.073], [3.735, 4.222, 3.293], [2.749, 6.403, 10.406], [8.351, 3.609, 7.542], [4.27, 8.847, 4.471], [4.265, 0.011, 9.91], [10.145, 6.527, 7.41], [2.626, 7.479, 5.505], [3.759, 10.885, 5.544], [2.537, 8.067, 1.05], [4.647, 10.795, 3.28], [5.005, 9.735, 7.934], [9.787, 9.035, 0.069], [6.652, 0.601, 3.91], [8.316, 1.91, 5.597], [10.968, 0.032, 0.483], [8.736, 3.374, 2.658], [10.998, 11.065, 6.816], [1.87, 1.196, 6.705], [4.772, 7.586, 6.432], [1.448, 4.009, 10.356], [9.57, 10.786, 9.506], [6.462, 7.663, 8.453], [5.541, 3.544, 5.03], [7.964, 5.234, 9.196], [5.495, 3.753, 7.396], [7.294, 2.361, 0.827], [4.297, 2.013, 6.356], [8.288, 11.163, 0.451], [0.965, 9.577, 5.474], [3.391, 8.933, 9.948], [5.66, 4.553, 10.033], [0.916, 8.436, 10.337], [3.408, 4.531, 8.693], [8.588, 1.132, 8.139], [1.898, 5.79, 2.364], [0.037, 7.132, 5.457], [2.482, 3.504, 1.094], [8.473, 10.651, 5.272], [1.261, 8.154, 3.31], [4.569, 2.266, 9.406]], "Si": [[2.409, 7.946, 10.725], [5.114, 3.386, 3.46], [1.189, 1.829, 3.591], [7.0, 0.831, 0.482], [3.159, 1.083, 5.706], [0.291, 1.194, 6.321], [2.186, 5.156, 9.523], [4.828, 3.781, 8.873], [9.701, 10.661, 11.115], [4.66, 9.808, 9.506], [7.5, 3.716, 1.679], [8.133, 0.753, 4.469], [5.834, 8.524, 7.212], [1.243, 8.071, 4.905], [2.323, 4.24, 2.525], [10.753, 5.889, 8.775], [10.864, 7.885, 11.062], [7.003, 5.357, 10.464], [8.993, 2.226, 7.027], [1.434, 7.267, 1.982]]}}, "structure_relaxed_by_dft": {"cubic_cell_side_angstrom": 11.308, "positions_angstrom": {"B": [[5.114, 1.121, 9.849], [0.132, 1.262, 1.075], [5.115, 3.118, 6.243], [11.292, 9.813, 6.441], [1.586, 3.125, 0.085], [4.241, 10.236, 4.44], [3.884, 7.979, 5.485], [10.684, 7.462, 6.635], [6.409, 7.92, 9.801], [8.858, 11.157, 8.415], [7.901, 10.024, 6.343], [8.795, 4.382, 8.542], [5.577, 0.604, 2.944], [9.451, 2.171, 2.453]], "K": [[6.382, 8.88, 1.927], [3.05, 0.058, 1.1]], "O": [[5.976, 0.194, 1.543], [10.3, 6.729, 10.088], [7.666, 4.874, 0.544], [9.139, 1.056, 3.218], [10.626, 2.302, 6.978], [6.244, 4.158, 2.576], [6.391, 0.923, 10.276], [8.256, 10.18, 7.651], [0.987, 0.958, 2.266], [2.656, 1.511, 4.246], [0.036, 7.22, 1.164], [6.89, 9.101, 6.123], [1.175, 3.436, 3.354], [10.368, 2.157, 1.481], [5.942, 9.136, 10.301], [10.612, 8.778, 7.032], [0.127, 1.394, 4.731], [4.937, 1.895, 2.886], [1.041, 5.81, 8.559], [6.699, 6.959, 10.717], [10.122, 4.395, 8.887], [0.952, 1.95, 0.061], [3.736, 4.221, 3.278], [2.744, 6.406, 10.392], [8.349, 3.622, 7.523], [4.258, 8.851, 4.485], [4.275, 0.016, 9.908], [10.122, 6.524, 7.431], [2.62, 7.478, 5.523], [3.776, 10.893, 5.559], [2.536, 8.056, 1.058], [4.643, 10.797, 3.282], [4.995, 9.726, 7.937], [9.778, 9.032, 0.041], [6.652, 0.603, 3.91], [8.322, 1.914, 5.582], [10.982, 0.006, 0.49], [8.75, 3.373, 2.648], [10.98, 11.072, 6.822], [1.865, 1.188, 6.709], [4.776, 7.579, 6.439], [1.447, 4.017, 10.357], [9.592, 10.823, 9.501], [6.481, 7.673, 8.454], [5.539, 3.543, 5.025], [7.962, 5.23, 9.198], [5.503, 3.759, 7.399], [7.295, 2.354, 0.838], [4.288, 2.029, 6.363], [8.301, 11.167, 0.44], [0.954, 9.572, 5.495], [3.401, 8.936, 9.975], [5.651, 4.575, 10.036], [0.914, 8.435, 10.339], [3.404, 4.529, 8.683], [8.59, 1.152, 8.13], [1.884, 5.786, 2.369], [0.033, 7.12, 5.48], [2.476, 3.504, 1.091], [8.48, 10.658, 5.271], [1.251, 8.149, 3.325], [4.585, 2.28, 9.421]], "Si": [[2.407, 7.945, 10.734], [5.114, 3.386, 3.455], [1.196, 1.819, 3.594], [7.009, 0.824, 0.479], [3.162, 1.084, 5.719], [0.287, 1.192, 6.325], [2.181, 5.158, 9.509], [4.828, 3.792, 8.874], [9.71, 10.66, 11.106], [4.662, 9.812, 9.512], [7.507, 3.713, 1.676], [8.137, 0.751, 4.46], [5.837, 8.521, 7.215], [1.233, 8.064, 4.922], [2.317, 4.239, 2.522], [10.747, 5.876, 8.78], [10.861, 7.88, 11.062], [7.004, 5.365, 10.463], [8.994, 2.239, 7.013], [1.427, 7.269, 1.993]]}}, "run_times": ["melt and quench on the learned potential PET-MAD-S 1.6 (with VASP's single points, to correct its pressure), 6 runs (97 to 102 atoms): 4,079 to 6,025 s each on 4 vCPUs (AMD EPYC, Intel Xeon).", "r²SCAN+rVV10 relaxation in VASP, 6 runs (97 to 102 atoms): 305 to 614 s each on 16 vCPUs (AMD EPYC, Intel Xeon).", "r²SCAN response to a field in VASP, 4 runs (97 to 102 atoms): 855 to 1,726 s each on 16 vCPUs (AMD EPYC, Intel Xeon).", "r²SCAN response to a field in VASP (again, by damped steps, as the Born charges had missed their sum rule), 3 runs (97 to 102 atoms): 949 to 1,409 s each on 16 vCPUs (AMD EPYC, Intel Xeon).", "r²SCAN+rVV10 force constants in VASP, 4 runs (97 to 102 atoms): 455 to 861 s each on 16 vCPUs (AMD EPYC).", "r²SCAN+rVV10 elastic constants in VASP, 6 runs (97 to 102 atoms): 693 to 1,044 s each on 16 vCPUs (AMD EPYC, Intel Xeon).", "HSE06 levels in VASP, 4 runs (97 to 102 atoms): 126 to 183 s each on 16 vCPUs (AMD EPYC, Intel Xeon).", "r²SCAN optical spectrum in VASP, 4 runs (97 to 102 atoms): 366 to 497 s each on 16 vCPUs (AMD EPYC, Intel Xeon)."]}